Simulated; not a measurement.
{"formula": "Ni3Cu2", "space_group": "R-3m", "property": "plasma frequency and Fermi velocity", "method": {"name": "r²SCAN", "program": "The DFT code and BoltzTraP2 26.3.1", "known_error": "In our tests on 28 metals, its plasma frequencies missed the measured ones by 13% in the median and were mostly too high, most of all in the magnets Fe and FeSn, at 1.7 and 2.6 times the measured."}, "notes": ["BoltzTraP2 interpolated the bands from 515 irreducible k-points. The sums over the Fermi surface are at 300 K, without spin–orbit coupling. The plasma frequency is Drude's, unscreened. All electrons are taken to have one mean free path λ, which isn't calculated. Correlations that make electrons heavier are left out.", "These are the figures of the magnetic order that is given, and can change much with that order.", "The remaining notes are on the crystal's structure and ground state.", "r²SCAN can give a metal moments that are too large, or that the real one lacks, and can choose the wrong order."], "caution": "The crystal's structure or ground state is in some doubt; see the notes after the results.", "values": {"plasma_frequency_eV": 6.4, "rms_fermi_velocity_1e5_m_per_s": 3.91, "resistivity_times_mean_free_path_1e-16_ohm_m2": 6.33, "lowest_plasma_frequency_eV": 5.83, "highest_plasma_frequency_eV": 6.66, "resistivity_times_mean_free_path_along_best_axis_1e-16_ohm_m2": 5.73, "resistivity_times_mean_free_path_along_worst_axis_1e-16_ohm_m2": 8.0, "spin_polarisation_of_current_percent": 37}, "structure": {"cell": {"a": 2.477, "c": 30.571}, "sites": [["Ni", "3a", 0, 0, 0], ["Ni", "6c", 0, 0, 0.199], ["Cu", "6c", 0, 0, 0.4002]], "relaxed_in": "r²SCAN", "starting_structure": "a calculated one from the Alexandria database"}, "ground_state": {"method": "r²SCAN", "program": "dft", "energy_above_hull_meV_per_atom": 39, "magnetic_order": "ferromagnetic", "kind_of_order_is_decided_in_this_method": false}, "notes_on_the_results": {"notes": ["The plasma frequency is 6.66 eV in the ab plane and 5.83 along c, with a root mean square of 6.40.", "The resistivity times λ is 5.73 × 10⁻¹⁶ Ω m² in the ab plane and 8.00 along c, with a harmonic mean of 6.33.", "The mean plasma frequency is 5.30 eV for the majority spin and 3.58 eV for the minority spin, which add in squares. In these sums the two spins have 0.17 and 0.94 states per eV and atom, with root-mean-square velocities of 8.35 and 2.37 × 10⁵ m/s. With one relaxation time, the current's spin polarisation is 37%, in favour of the majority spin.", "The remaining notes are on the crystal's structure and ground state.", "Another structure of this formula, one from Alexandria in space group R-3m too but with its atoms arranged differently, lies 19 meV per atom below the crystal.", "The magnetic order is undecided, since the lowest states are too close to rank with confidence."]}, "run_times": {"this_property": ["r²SCAN single point with band energies (5 atoms, 1,600 k-points, bands at 165 k-points, spin-polarised): 39 s on 4 vCPUs (AMD EPYC).", "r²SCAN single point with band energies, 2 runs (5 atoms, 1,600 k-points, spin-polarised): 12 s (bands at 320 k-points) and 18 s (bands at 515 k-points) on 16 vCPUs (AMD EPYC).", "BoltzTraP2, band interpolation and Boltzmann transport, 2 runs (5 atoms, 16 bands): 27 s (165 irreducible k-points) and 33 s (515 irreducible k-points) on 4 vCPUs (Intel Xeon).", "Together these used 15 vCPU-minutes."]}}